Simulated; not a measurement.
{"formula": "CaMgRh2Ge2", "space_group": "P4mm", "property": "electric field gradients and quadrupole couplings", "method": {"name": "r²SCAN", "program": "dft", "known_error": "In our tests on 74 crystals, 83 quadrupole couplings of various elements lay typically 10% from the measured ones, and within 25% four times in five, though small ones can be far off."}, "notes": ["The gradients are for atoms at rest. Vzz is the tensor's principal value of largest size. A coupling is the size of eQVzz/h, for the isotope's tabulated quadrupole moment Q (Stone, IAEA, INDC(NDS)-0833, 2021). A site's number counts its element's sites in the structure's order."], "caution": "Some of these results are doubtful; see the notes after them.", "values": {"sites": {"Ca": {"Vzz_1e21_V_per_m2": -2.57, "asymmetry": 0.0, "isotope": "43Ca", "quadrupole_coupling_size_MHz": 2.54, "highest_NQR_line_MHz": 0.544}, "Mg": {"Vzz_1e21_V_per_m2": -0.55, "asymmetry": 0.0, "Vzz_axis": "along c", "isotope": "25Mg", "quadrupole_coupling_size_MHz": 2.64, "highest_NQR_line_MHz": 0.793}, "Rh": {"Vzz_1e21_V_per_m2": -2.19, "asymmetry": 0.24}, "Ge1": {"Vzz_1e21_V_per_m2": -5.86, "asymmetry": 0.0, "isotope": "73Ge", "quadrupole_coupling_size_MHz": 27.8, "highest_NQR_line_MHz": 4.63}, "Ge2": {"Vzz_1e21_V_per_m2": 0.49, "asymmetry": 0.0, "isotope": "73Ge", "quadrupole_coupling_size_MHz": 2.32, "highest_NQR_line_MHz": 0.386}}}, "structure": {"cell": {"a": 4.096, "c": 6.724}, "sites": [["Ca", "1a", 0, 0, 0], ["Mg", "1b", 0.5, 0.5, 0.3557], ["Rh", "2c", 0.5, 0, 0.6535], ["Ge", "1a", 0, 0, 0.4419], ["Ge", "1b", 0.5, 0.5, 0.8627]], "relaxed_in": "r²SCAN", "starting_structure": "a calculated one from the Open Quantum Materials Database"}, "ground_state": {"method": "r²SCAN", "program": "dft", "energy_above_hull_meV_per_atom": 71, "magnetic_order": "none"}, "notes_on_the_results": {"notes": ["At Ca, Rh, Ge1 and Ge2, a coarser mesh of k-points may change the gradient by up to a quarter, or by 0.04 × 10²¹ V/m² where it is small."]}, "run_times": {"this_property": ["r²SCAN single point with electric field gradients (6 atoms, 3,468 k-points): 28 s on 16 vCPUs (Intel Xeon).", "r²SCAN single point with electric field gradients (6 atoms, 1,620 k-points): 57 s on 4 vCPUs (Intel Xeon).", "Together these used 11 vCPU-minutes."]}}